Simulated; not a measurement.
{"formula": "La3Rh2IrSn3", "space_group": "P-62m", "property": "Mössbauer parameters", "of": {"nucleus": "119Sn"}, "method": {"name": "r²SCAN", "program": "dft", "known_error": "In our tests its isomer shifts missed 27 measured ones by 0.12 mm/s on average, and its splittings were typically a quarter off, and too large for tin(II)."}, "notes": ["The parameters are for atoms at rest. Velocities are for the γ ray of 23.87 keV. The splitting has the sign of eQVzz, for the excited level's tabulated quadrupole moment Q of −132 mb (Stone, IAEA, INDC(NDS)-0833, 2021).", "The isomer shift is against CaSnO₃ or SnO₂, from the density at the nucleus by a straight line that is fitted to the measured shifts of 27 sites. How well it ranks similar crystals hasn't been tested.", "Spin–orbit coupling is left out, which can move the gradients at and beside Ir and Sn. In our tests it moved some heavy elements' by next to nothing, and Bi's in Bi₂Se₃ by over half."], "structure": {"cell": {"a": 7.523, "c": 4.237}, "sites": [["La", "3f", 0.4153, 0, 0], ["Rh", "2d", "1/3", "2/3", 0.5], ["Ir", "1a", 0, 0, 0], ["Sn", "3g", 0.7546, 0, 0.5]], "relaxed_in": "r²SCAN", "starting_structure": "a calculated one from the Open Quantum Materials Database"}, "values": {"sites": {"Sn": {"isomer_shift_mm_per_s": 1.79, "quadrupole_splitting_mm_per_s": 0.66, "Vzz_1e21_V_per_m2": -7.59, "asymmetry": 0.57, "Vzz_axis": "along c"}}}, "ground_state": {"method": "r²SCAN", "program": "dft", "energy_above_hull_meV_per_atom": 2, "magnetic_order": "none"}, "notes_on_the_results": {"notes": ["By Löwdin's projections, Sn's valence shell holds 1.35 s and 2.78 p electrons, of which the p orbital along the axis of Vzz holds 0.99 electrons, and the two across it 0.89 each on average. These counts move charge from anions to cations, so they compare only between sites with like neighbours, and to about 0.03 electron. In our tests an imbalance of under 0.2 electron followed the gradient poorly. In a few test crystals an s electron was worth about +3.6 mm/s of shift, and a p electron −0.4."]}, "run_times": {"this_property": ["r²SCAN single point with electric field gradients (9 atoms, 2,299 k-points): 26 s on 16 vCPUs (AMD EPYC).", "r²SCAN single point with electric field gradients (9 atoms, 1,215 k-points): 47 s on 4 vCPUs (AMD EPYC).", "r²SCAN single point (9 atoms, 588 k-points): 44 s on 4 vCPUs (AMD EPYC).", "Together these used 13 vCPU-minutes."]}}